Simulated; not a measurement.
{"formula": "YAlSn2", "space_group": "P4/mmm", "property": "plasma frequency and Fermi velocity", "method": {"name": "r²SCAN", "program": "The DFT code and BoltzTraP2 26.3.1", "known_error": "In our tests on 28 metals, its plasma frequencies missed the measured ones by 13% in the median and were mostly too high, most of all in the magnets Fe and FeSn, at 1.7 and 2.6 times the measured."}, "notes": ["BoltzTraP2 interpolated the bands from 9135 irreducible k-points. The sums over the Fermi surface are at 300 K, without spin–orbit coupling. The plasma frequency is Drude's, unscreened. All electrons are taken to have one mean free path λ, which isn't calculated. Correlations that make electrons heavier are left out."], "values": {"plasma_frequency_eV": 6.97, "rms_fermi_velocity_1e5_m_per_s": 10.5, "resistivity_times_mean_free_path_1e-16_ohm_m2": 11.1, "lowest_plasma_frequency_eV": 6.95, "highest_plasma_frequency_eV": 6.97, "resistivity_times_mean_free_path_along_best_axis_1e-16_ohm_m2": 11.1, "resistivity_times_mean_free_path_along_worst_axis_1e-16_ohm_m2": 11.1}, "structure": {"cell": {"a": 4.607, "c": 4.46}, "sites": [["Y", "1a", 0, 0, 0], ["Al", "1c", 0.5, 0.5, 0], ["Sn", "2e", 0, 0.5, 0.5]], "relaxed_in": "r²SCAN", "starting_structure": "a calculated one from the Alexandria database"}, "ground_state": {"method": "r²SCAN", "program": "dft", "energy_above_hull_meV_per_atom": 101, "magnetic_order": "none"}, "notes_on_the_results": {"notes": ["The plasma frequency is 6.97 eV in the ab plane and 6.95 along c, with a root mean square of 6.97. On their own k-mesh, these sums have 0.40 states per eV and atom at the Fermi level."]}, "run_times": {"this_property": ["r²SCAN single point with band energies, 8 runs (4 atoms, 432 k-points): from 11 s (bands at 84 k-points) to 21 s (bands at 498 k-points) on 4 vCPUs (Intel Xeon), summing to 2.1 min.", "r²SCAN single point with band energies, 5 runs (4 atoms, 432 k-points): from 9 s (bands at 3,375 k-points) to 36 s (bands at 3,045 k-points) on 16 vCPUs, summing to 94 s.", "BoltzTraP2, band interpolation and Boltzmann transport, 4 runs (4 atoms, 3 bands): from 7 s (498 irreducible k-points) to 19 s (1,276 irreducible k-points) on 4 vCPUs (AMD EPYC), summing to 43 s.", "BoltzTraP2, band interpolation and Boltzmann transport, 2 runs (4 atoms, 3 bands): 57 s (3,375 irreducible k-points) and 7.5 min (9,135 irreducible k-points) on 32 vCPUs (AMD EPYC).", "Together these used 5.1 vCPU-hours."]}}